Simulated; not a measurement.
{"formula": "C8H4F3N", "space_group": "P2_1/c", "property": "point defect", "of": {"defect": "Cl on F's site", "site": ["F", "4e", 0.1957, 0.6113, 0.2517]}, "method": {"name": "DD-RSH-CAM supercell at one k-point, with the atoms held where r²SCAN+rVV10 left them after a search in PBEsol, and corrected for its size", "program": "VASP 6.6.1, with our DFT code for the band gap and the permittivities, and pydefect 0.10.1 for the correction"}, "notes": ["Charges from +2 to −2 were calculated, in a supercell of 128 atoms whose images lie 9.9 Å apart. There, at one mean-value k-point, away from Γ, VASP relaxed 18 defect structures with PBEsol, and then, with r²SCAN+rVV10, the best at each charge that the defect held. A relaxation stops, often at its first step in the second functional, once it is predicted to gain under 4 meV more in the first or 8 meV in the second, and that gain is counted. One that runs out of steps may have up to 50 meV left. The size correction (after Kumagai and Oba) uses a static permittivity of 2.7 to 3.2 by axis. Of three sites it is on the one that is lowest at a charge of 0, by 0.05 and 0.19 eV in PBEsol. Its other charges were started only there, and on another site its levels may differ.", "An electron that might trap itself beside it wasn't sought. Only the nearest neighbours are listed, so longer bonds may be left out.", "In our tests on seven alkali halides, DD-RSH-CAM's gap was within 0.45 eV of the measured one in five, and 0.8 and 1.3 eV too wide in the two fluorides. So this gap may be too wide, and levels may lie nearer one edge or both than is given.", "The remaining notes are on the crystal's structure and ground state.", "In a crystal of molecules, the gap in r²SCAN+rVV10 was typically 35 to 45% narrower than by G₀W₀ in our tests."], "caution": "Some of these results are doubtful; see the notes after them.", "values": {"host_band_gap_eV": 6.69, "stable_charges": null, "transition_levels": null}, "structure": {"cell": {"a": 7.926, "b": 5.893, "c": 15.403, "beta": 109.05}, "sites": [["C", "4e", 0.1589, 0.2392, 0.071], ["C", "4e", 0.1654, 0.1869, 0.4162], ["C", "4e", 0.2034, 0.1166, 0.5075], ["C", "4e", 0.2115, 0.0487, 0.3549], ["C", "4e", 0.2838, 0.5937, 0.037], ["C", "4e", 0.2931, 0.6593, 0.8847], ["C", "4e", 0.3274, 0.7315, 0.9747], ["C", "4e", 0.3415, 0.6936, 0.317], ["H", "4e", 0.0982, 0.1528, 0.894], ["H", "4e", 0.1837, 0.1012, 0.2842], ["H", "4e", 0.3106, 0.6482, 0.1074], ["H", "4e", 0.3877, 0.6049, 0.4966], ["N", "4e", 0.1241, 0.1209, 0.1226], ["F", "4e", 0.1957, 0.6113, 0.2517], ["F", "4e", 0.4359, 0.6915, 0.7728], ["F", "4e", 0.4404, 0.5131, 0.3572]], "relaxed_in": "r²SCAN+rVV10", "starting_structure": "a measured one from the Crystallography Open Database"}, "ground_state": {"method": "r²SCAN+rVV10", "program": "our DFT code", "energy_above_hull_meV_per_atom": 314, "magnetic_order": "none"}, "notes_on_the_results": {"notes": ["VASP then ran DD-RSH-CAM on two of the defect's structures and on the perfect cell, with the atoms held. Those are the states that were stable in r²SCAN or might become so, and the hybrid hasn't tested any other charge. The valence-band top is the perfect cell's highest level, moved by r²SCAN's step from its k-point to the true top, and the gap of 6.7 eV is DD-RSH-CAM's by our DFT code. DD-RSH-CAM's share of exact exchange falls from 100% at short range to 39% at long range, which is the inverse of the crystal's electronic permittivity, and is half way between at 0.4 Å.", "A charge of −2 isn't counted, since its last carriers may belong to the host, and stay near the defect only in so small a cell. But it may be a real state of the defect.", "As the Fermi level rises through the gap, the defect's charge seems to go from 0 to −2. (0/−2) isn't settled: at a charge of −1, no state was found that holds its hole, but with a calculated band mass of 3.6 free-electron masses that would be bound too tightly for a hydrogen-like model. Whatever that state's energy, the charges 0 and −2 cross 6.46 eV above the valence-band top and 0.23 eV below the conduction-band bottom. The charge of 0 may not be stable at all, since the state at a charge of −1 may lie lower. No positive state was found to be stable in the gap.", "Counting from the valence-band top, the study from r²SCAN+rVV10's energies, in HSE06's gap of 4.8 eV, has no level in the gap.", "At a charge of 0, it has 1 C at 1.77 Å, where F had 1 C at 1.35 Å. At a charge of −2, it has 3 H at 2.42 to 2.87 Å and 1 C at 2.90 Å, where F had 1 C at 1.35 Å and 1 H at 2.88 Å (of which 1 C is now 3.03 Å away), and lies 0.8 Å off the site, and one C atom has moved 1.0 Å away from the defect's site.", "At a charge of −2, DD-RSH-CAM leaves a force of 1.2 eV/Å, net of any in the perfect cell, on an atom, so that state might gain up to some tenths of an eV by relaxing.", "The remaining notes are on the crystal's structure and ground state.", "Its volume ends 7% smaller than in the measured structure from which it began. The calculation leaves out thermal and zero-point expansion."], "on_the_method": {"known_error": "This sort of defect wasn't checked systematically, but donors' levels deeper than 0.1 eV were 0.4 eV from measured ones on average, and anion vacancies' 0.2 eV."}}, "run_times": {"this_property": ["Our DFT code, r²SCAN DFPT permittivity and Born charges with their ground state (64 atoms, 18 k-points, further k-points of its own for the field's response): 52 s on 16 vCPUs (Intel Xeon).", "Our DFT code, RPA@r²SCAN dielectric matrix at one q-point with its ground state (64 atoms, 2 k-points, 2,837 empty bands, 100 eV screening cutoff): 5.6 min on 16 vCPUs (Intel Xeon).", "Our DFT code, DD-RSH-CAM single point (64 atoms, 8 k-points): 2.1 min on 16 vCPUs (AMD EPYC).", "Our DFT code, DD-RSH-CAM's screened stand-in single point with band energies (64 atoms, 8 k-points, bands at 2 k-points): 3.3 min on 16 vCPUs (AMD EPYC).", "Our DFT code, r²SCAN single point, 2 runs (64 atoms): 9 s (18 k-points) and 19 s (60 k-points) on 16 vCPUs (AMD EPYC).", "Our DFT code, r²SCAN single point with band energies, 4 runs (64 atoms): from 13 s (32 k-points, bands at 4 k-points) to 37 s (18 k-points, bands at 89 k-points) on 16 vCPUs (AMD EPYC), summing to 1.7 min.", "Our DFT code, HSE06 single point with band energies (64 atoms, 8 k-points, bands at 2 k-points): 3.9 min on 16 vCPUs (AMD EPYC).", "Our DFT code, r²SCAN DFPT Γ-point phonons, permittivity and Born charges with their ground state (64 atoms, 18 k-points, further k-points of its own for the field's response): 2.9 min on 16 vCPUs (AMD EPYC).", "pydefect, finite-size charge corrections, 14 runs: 2 to 3 s each on 4 vCPUs (AMD EPYC), summing to 35 s.", "Its runs, timed or not, include those on the perfect crystal, and the semilocal search for the defect's structures."]}}